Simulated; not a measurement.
{"title": "On InF₃(01-12), HBr hands one Br to one In atom, and leaves with one of the surface's halogen atoms", "sort": "barrier of a ligand exchange", "process": "A model of a step in thermal atomic layer etching. Materials and reagents are varied systematically, so this pair needn't be a known or workable etch.", "equation": "F* + HBr → Br* + HF", "notation": "A star marks what is bound to the surface. Each gas is the one written molecule, though some would condense or form dimers, as those of Al and Ga do strongly.", "surface": "InF₃(01-12). The reacting atom is one of the top In atoms, chosen for its low coordination. It starts with 6 F as neighbours, of which no F is terminal. Only paths that hand the ligand to that atom were searched.", "series": [{"series": "On fluorides and fluorinated surfaces, HBr hands one Br to a metal atom, and leaves with one of the surface's halogen atoms", "what_changes": "the surface", "here": "InF₃(01-12)"}, {"series": "On InF₃(01-12), a reagent hands one Br to one In atom, and leaves with one of the surface's halogen atoms", "what_changes": "the reagent", "here": "HBr"}, {"series": "On InF₃(01-12), HL hands one L to one In atom, and leaves with one of the surface's halogen atoms", "what_changes": "the ligand L", "here": "Br"}], "method": {"slab": "The slab was cut from the crystal, at r²SCAN+rVV10's lattice, as a stoichiometric and nonpolar one whose ending the learned potential PET-MAD chose. Both its sides were relaxed in r²SCAN+rVV10 before its lowest atoms were held. As it relaxed, the face rebuilt itself, so that its top octahedra share edges in pairs, and none has a terminal F. For this record DFT relaxed all but the 24 held atoms of the slab's 96 (In₂₄F₇₂), in a periodic cell of 11.46 by 11.74 Å at 61° (1.17 nm²) that is 25 Å high.", "dft": "Plane-wave PAW DFT, with a cutoff of 570 eV (around which the plane waves fade out), the Γ point alone, Gaussian smearing of 0.02 eV and a dipole correction. Each gas is one molecule in a box, at the same cutoff. Structures were converged on r²SCAN+rVV10's own forces, to 0.03 eV/Å unless a doubt says otherwise, by our optimiser, in which a learned potential only chooses the next point. Each energy is then a single point with a search for lower electronic states, magnetic ones included. The values in HSE06-D3(BJ), rev-vdW-DF2, RPBE and ωB97M-V are such single points on r²SCAN+rVV10's structures, and not those methods' own minima or saddles. RPBE has no dispersion term, so can put a state that dispersion binds, as it does a large adsorbed molecule, far too high.", "search": "Paths were searched with the potential PET-MAD (PET-MAD-S 1.6, learned from r²SCAN without spin), with D3(BJ) added. From 16 choices of reacting atoms it relaxed 198 poses with the bonds half made, tried to climb from 23 of them to saddles, and drove the bonds from 20 other starts, and found 39 paths, repeats included. The choices were of these sorts: H goes to a bridging F of the same In atom; H goes to a bridging F that isn't bonded to that In atom. 2 of the lowest paths were then tried in DFT. The record gives one that runs downhill from the gas if there is one, and otherwise the lowest, preferring those without side reactions. Each saddle has a negative curvature in DFT, and was followed down on both sides. A lower path, or another reaction altogether, may exist. Any barrier between the gas and the path's start wasn't searched for in DFT. Where a path's products lie above its saddle, it was ranked mostly by their energy in the potential. The potential also searched for deeper bound states, from about 30 starts in which the ligand had already passed.", "zero_point_terms": "They are harmonic, from the vibrations of 14 atoms at and around the reacting bonds, with all the others held.", "warnings": "The optimiser's points go through the program's interface for dynamics, which can warn of a trajectory's energy whenever the search jumps to an unrelated structure. A real change of electronic state at a given structure shows against its single point, and is then listed as a doubt."}, "known_errors": ["This sort missed our check against the temperatures at which chlorosilanes begin to exchange Cl for F on fluoride powders, which tests only an order. Over 14 cases, the path's highest point over the free reagent in r²SCAN+rVV10 put 16 of 22 like pairs (73%) in the measured order, where the mark was 75% and chance gives 50%. No other reagent or sort of surface was tested. Si(CH₃)₄, which doesn't react, lay above SiCl₄ on 5 of the 5 fluorides that have both values, where the mark was 5 of 6. No single step's measured barrier was found.", "A search with twice the effort and another seed led DFT to a highest saddle or a product over 0.1 eV lower in 8 of 28 repeated cases (by up to 1.19 eV), and to another sort of outcome in 3. On bare oxides alone, it found a lower one in 4 of 7. A finer k-mesh changed 14 cases' energies by 0.003 eV on average (0.4% of their mean size), and by at most 0.01.", "Molecules and crystals passed our check of the changes between like cases, against measured or tabulated enthalpies, which include the vibrations that these energies lack. r²SCAN+rVV10's mean errors, with their shares of the enthalpies' mean size, were 0.17 eV (5%) for 19 sublimations of halides, 0.10 eV (9%) for 13 gaseous dimers and adducts, 0.31 eV (33%) for 9 gas reactions that each exchange two to four F for Cl (half of it from InF₃ alone) and 0.33 eV (35%) for 4 reactions that form gaseous acetylacetonates. In the first two groups its values mostly lie above the enthalpies. On r²SCAN+rVV10's structures the four shares were 4, 8, 50 and 52% in HSE06-D3(BJ); 11, 10, 39 and 46% in rev-vdW-DF2; 43, 42, 41 and 53% in RPBE; 4, 5, 35 and 24% in ωB97M-V.", "Energies are electronic ones, extrapolated to no smearing, with no zero-point, thermal or entropy terms and no spin–orbit coupling. They hold for this slab and coverage, and the slab's size wasn't varied for this case."], "reacting_bonds": {"site_and_mechanism": "H goes to a bridging F of the same In atom", "bonds_to_form": ["Br98–In22", "H97–F91"], "bonds_to_break": ["H97–Br98"], "bonds_free_to_break_or_stay": ["F91–In22", "F91–In24"]}, "outcome": "One saddle was found on the path. This path's largest rise is from the path's end to the products apart. Off this path, a larger rise is the leaving molecule's desorption (with any later settling of the surface), after the exchange, from the most strongly bound state that a separate search found.", "values": [{"quantity": "barrier", "definition": "The energy of the saddle less that of the path's start.", "eV": {"r²SCAN+rVV10": 0.12, "HSE06-D3(BJ)": 0.11, "rev-vdW-DF2": 0.09, "RPBE": 0.07, "ωB97M-V": 0.17}, "agreement": "The slab's 4 methods with dispersion span 0.08 eV, or 67% of r²SCAN+rVV10's value.", "zero_point_term_to_add_eV": {"r²SCAN+rVV10": -0.02}}, {"quantity": "saddle's energy from the gas", "definition": "The energy of the saddle less that of the reactants apart. It's negative where the saddle lies below the gas's level.", "eV": {"r²SCAN+rVV10": -0.3, "HSE06-D3(BJ)": -0.23, "rev-vdW-DF2": -0.23, "RPBE": 0.19, "ωB97M-V": -0.19}, "agreement": "The slab's 4 methods with dispersion agree on the sign, and span 0.11 eV, or 37% of r²SCAN+rVV10's value. RPBE, without dispersion, has the opposite sign to r²SCAN+rVV10.", "zero_point_term_to_add_eV": {"r²SCAN+rVV10": 0.02}}, {"quantity": "reverse barrier", "definition": "The energy of the saddle less that of the path's end.", "eV": {"r²SCAN+rVV10": 0.85, "HSE06-D3(BJ)": 0.95, "rev-vdW-DF2": 0.83, "RPBE": 0.86, "ωB97M-V": 0.84}, "agreement": "The slab's 4 methods with dispersion span 0.12 eV, or 14% of r²SCAN+rVV10's value.", "zero_point_term_to_add_eV": {"r²SCAN+rVV10": -0.08}}, {"quantity": "largest rise", "definition": "Each method's own largest rise from one state to a later one, between the reactants and the products, among the path's states that it calculated. In r²SCAN+rVV10 it's from the path's end to the products apart.", "eV": {"r²SCAN+rVV10": 0.65, "HSE06-D3(BJ)": 0.52, "rev-vdW-DF2": 0.53, "RPBE": 0.3, "ωB97M-V": 0.53}, "agreement": "The slab's 4 methods with dispersion span 0.13 eV, or 20% of r²SCAN+rVV10's value.", "zero_point_term_to_add_eV": {"r²SCAN+rVV10": -0.05}}, {"quantity": "adsorption energy", "definition": "The energy of the path's start less that of the reactants apart. It's negative where the gas binds, before it reacts. Only places near the reacting sites were searched.", "eV": {"r²SCAN+rVV10": -0.42, "HSE06-D3(BJ)": -0.33, "rev-vdW-DF2": -0.33, "RPBE": 0.12, "ωB97M-V": -0.36}, "agreement": "The slab's 4 methods with dispersion agree on the sign, and span 0.09 eV, or 21% of r²SCAN+rVV10's value. RPBE, without dispersion, has the opposite sign to r²SCAN+rVV10.", "zero_point_term_to_add_eV": {"r²SCAN+rVV10": 0.05}}, {"quantity": "reaction energy", "definition": "The energy of the products apart less that of the reactants apart. It's negative where the step releases energy. The surface after was relaxed from this path's end, and may not be in its lowest form.", "eV": {"r²SCAN+rVV10": -0.5, "HSE06-D3(BJ)": -0.66, "rev-vdW-DF2": -0.54, "RPBE": -0.37, "ωB97M-V": -0.51}, "agreement": "The slab's 4 methods with dispersion agree on the sign, and span 0.16 eV, or 32% of r²SCAN+rVV10's value. RPBE, without dispersion, has the same sign as r²SCAN+rVV10.", "zero_point_term_to_add_eV": {"r²SCAN+rVV10": 0.05}}, {"quantity": "reaction energy before anything leaves", "definition": "The energy of the path's end less that of the reactants apart.", "eV": {"r²SCAN+rVV10": -1.15, "HSE06-D3(BJ)": -1.18, "rev-vdW-DF2": -1.06, "RPBE": -0.67, "ωB97M-V": -1.04}, "agreement": "The slab's 4 methods with dispersion agree on the sign, and span 0.14 eV, or 12% of r²SCAN+rVV10's value. RPBE, without dispersion, has the same sign as r²SCAN+rVV10.", "zero_point_term_to_add_eV": {"r²SCAN+rVV10": 0.1}}, {"quantity": "desorption energy of what leaves", "definition": "The energy of the products apart less that of the path's end. It includes the surface's relaxation afterwards, and no barrier to it was searched for.", "eV": {"r²SCAN+rVV10": 0.65, "HSE06-D3(BJ)": 0.52, "rev-vdW-DF2": 0.53, "RPBE": 0.3, "ωB97M-V": 0.53}, "agreement": "The slab's 4 methods with dispersion agree on the sign, and span 0.13 eV, or 20% of r²SCAN+rVV10's value. RPBE, without dispersion, has the same sign as r²SCAN+rVV10.", "zero_point_term_to_add_eV": {"r²SCAN+rVV10": -0.05}}, {"quantity": "energy of the deepest bound state that a separate search found", "definition": "From the reactants apart. The potential proposed it, and DFT relaxed it. The way into it wasn't calculated. In it the exchange is done, and the molecule that is to leave is still adsorbed. It has the bonds In21–F91 2.09, In22–Br98 2.69, In24–Br98 2.68, F89–H97 1.14 and F91–H97 1.14 Å.", "eV": {"r²SCAN+rVV10": -1.67, "HSE06-D3(BJ)": -1.73, "rev-vdW-DF2": -1.58, "RPBE": -1.08, "ωB97M-V": -1.54}, "agreement": "The slab's 4 methods with dispersion agree on the sign, and span 0.19 eV, or 11% of r²SCAN+rVV10's value. RPBE, without dispersion, has the same sign as r²SCAN+rVV10."}, {"quantity": "rise from that state", "definition": "The energy of the leaving gas and the surface after the step, less that state's. It is the leaving molecule's desorption (with any later settling of the surface), after the exchange, from the most strongly bound state that a separate search found. It matters only if the molecule reaches that state. The other values count from the path's own states.", "eV": {"r²SCAN+rVV10": 1.18, "HSE06-D3(BJ)": 1.06, "rev-vdW-DF2": 1.05, "RPBE": 0.71, "ωB97M-V": 1.03}, "agreement": "The slab's 4 methods with dispersion span 0.15 eV, or 13% of r²SCAN+rVV10's value."}], "rate_constants": {"about": "log₁₀ of rates in s⁻¹ over one saddle at one site, by harmonic transition-state theory. Each takes its method's energies, and r²SCAN+rVV10's quantum vibrations of the atoms that the zero-point terms cover, with those under 50 cm⁻¹ raised to that. The spread is that of the methods with dispersion. It isn't the whole error, since tunnelling, other paths, anharmonic motion and the other atoms' entropy are left out. None is given where a barrier is too low for the theory, or from a molecule that the method binds by under 3kT. They haven't been checked against measurements, and aren't rates of growth or etching.", "tables": [{"of": "From the gas over the saddle. It's for a free site and an ideal gas at 1 Torr, and holds while adsorbed molecules mostly desorb again. None is given where they would mostly fill the site.", "rates": [{"celsius": 150, "log10_per_second": {"r²SCAN+rVV10": null, "HSE06-D3(BJ)": null, "rev-vdW-DF2": null, "RPBE": 0.0, "ωB97M-V": 4.6}}, {"celsius": 250, "log10_per_second": {"r²SCAN+rVV10": null, "HSE06-D3(BJ)": 4.6, "rev-vdW-DF2": 4.7, "RPBE": 0.6, "ωB97M-V": 4.3}}, {"celsius": 350, "log10_per_second": {"r²SCAN+rVV10": null, "HSE06-D3(BJ)": 4.3, "rev-vdW-DF2": 4.4, "RPBE": 0.9, "ωB97M-V": 4.1}}]}, {"of": "From the path's start over the saddle. The molecule can desorb instead, so this doesn't rank gases by how readily they react. Another stretch of the step rises by more than this barrier, so the whole step can be slower.", "rates": [{"celsius": 150, "log10_per_second": {"r²SCAN+rVV10": 11.2, "HSE06-D3(BJ)": 11.3, "rev-vdW-DF2": 11.5, "RPBE": null, "ωB97M-V": 10.6}, "spread_in_decades": 0.9}, {"celsius": 250, "log10_per_second": {"r²SCAN+rVV10": 11.4, "HSE06-D3(BJ)": 11.5, "rev-vdW-DF2": 11.7, "RPBE": null, "ωB97M-V": 10.9}, "spread_in_decades": 0.8}, {"celsius": 350, "log10_per_second": {"r²SCAN+rVV10": 11.6, "HSE06-D3(BJ)": 11.7, "rev-vdW-DF2": 11.8, "RPBE": null, "ωB97M-V": 11.2}, "spread_in_decades": 0.6}]}, {"of": "Backwards from the path's end over the saddle. The molecule can desorb instead, so this doesn't rank gases by how readily they react.", "rates": [{"celsius": 150, "log10_per_second": {"r²SCAN+rVV10": 3.2, "HSE06-D3(BJ)": 2.0, "rev-vdW-DF2": 3.5, "RPBE": 3.1, "ωB97M-V": 3.3}, "spread_in_decades": 1.5}, {"celsius": 250, "log10_per_second": {"r²SCAN+rVV10": 5.1, "HSE06-D3(BJ)": 4.1, "rev-vdW-DF2": 5.3, "RPBE": 5.0, "ωB97M-V": 5.1}, "spread_in_decades": 1.2}, {"celsius": 350, "log10_per_second": {"r²SCAN+rVV10": 6.3, "HSE06-D3(BJ)": 5.5, "rev-vdW-DF2": 6.5, "RPBE": 6.2, "ωB97M-V": 6.4}, "spread_in_decades": 1.0}]}]}, "notes": ["In the potential, 5 of the 39 paths that were found reached the product with no saddle."], "states": {"about": "All of these are r²SCAN+rVV10's, unless a key names another method. An atom's number is its place in the cell, and a bonded neighbour is any atom within about 1.3 times the sum of the covalent radii, which at a saddle can be a mere contact. Energies count from the surface before the step, with any arriving gas far away. An imaginary wavenumber is from DFT's curvature along a direction that the optimiser's model gave, so its size is a lower limit. Stiff vibrations are the harmonic ones above 1300 cm⁻¹, of the atoms around the reacting bonds alone. A slab's gap and edges are those of the whole thin slab at its k-points, surface states and underside included, so they aren't the material's own. Where a molecule has no bound empty level, its LUMO is a state of its box. The dipole is the whole cell's, and is positive where its positive end is on top.", "in_order": [{"state": "the surface before the step", "is": "a minimum", "lengths_Å": {"F91–In22": 2.13, "F91–In24": 2.12}, "bonded_neighbours_Å": {"In22": "F41 2.08, F42 2.08, F74 2.09, F86 2.09, F88 2.10, F91 2.13", "In24": "F70 2.06, F61 2.08, F86 2.10, F84 2.10, F77 2.10, F91 2.12", "F91": "In24 2.12, In22 2.13"}, "bader_charges_e": {"In22": 2.23, "In24": 2.23, "F91": -0.73}, "gap_eV": {"r²SCAN+rVV10": 4.74, "HSE06-D3(BJ)": 6.19}, "band_edges_from_the_vacuum_eV": {"r²SCAN+rVV10": {"highest_filled": -9.61, "lowest_empty": -4.86}, "HSE06-D3(BJ)": {"highest_filled": -10.72, "lowest_empty": -4.54}}, "dipole_e_Å": -0.01}, {"state": "the arriving gas", "is": "a molecule of HBr", "lengths_Å": {"H97–Br98": 1.42}, "stiff_vibrations_per_cm": [2637], "bonded_neighbours_Å": {"H97": "Br98 1.42", "Br98": "H97 1.42"}, "bader_charges_e": {"H97": 0.13, "Br98": -0.13}, "homo_lumo_gap_eV": {"r²SCAN+rVV10": 6.8, "HSE06-D3(BJ)": 7.32}}, {"state": "the path's start", "is": "a minimum", "energy_eV": -0.42, "lengths_Å": {"Br98–In22": 3.97, "H97–F91": 2.42, "H97–Br98": 1.43, "F91–In22": 2.14, "F91–In24": 2.14}, "stiff_vibrations_per_cm": [2538], "bonded_neighbours_Å": {"In22": "F42 2.07, F41 2.08, F86 2.08, F74 2.08, F88 2.09, F91 2.14", "In24": "F70 2.06, F61 2.07, F86 2.09, F84 2.09, F77 2.12, F91 2.14", "F91": "In24 2.14, In22 2.14", "H97": "Br98 1.43", "Br98": "H97 1.43, In23 3.07"}, "bader_charges_e": {"In22": 2.23, "In24": 2.23, "F91": -0.74, "H97": 0.19, "Br98": -0.11, "sum over the atoms from the gas": 0.09}, "gap_eV": {"r²SCAN+rVV10": 3.76, "HSE06-D3(BJ)": 4.67}, "dipole_e_Å": 0.15, "other_bonds_since_the_reactants": "In23–Br98 formed"}, {"state": "the saddle", "is": "a saddle", "energy_eV": -0.3, "lengths_Å": {"Br98–In22": 2.96, "H97–F91": 1.67, "H97–Br98": 1.46, "F91–In22": 2.4, "F91–In24": 2.08}, "angles_deg": {"H97–Br98–In22": 71, "F91–In22–Br98": 65, "Br98–H97–F91": 137, "In22–F91–H97": 87, "In24–F91–H97": 139}, "imaginary_wavenumber_per_cm": 82, "stiff_vibrations_per_cm": [2240], "bonded_neighbours_Å": {"In22": "F86 2.08, F74 2.08, F41 2.09, F88 2.09, F42 2.11, F91 2.40, Br98 2.96", "In24": "F70 2.05, F61 2.06, F91 2.08, F86 2.09, F84 2.11, F77 2.13", "F91": "In24 2.08, In22 2.40", "H97": "Br98 1.46", "Br98": "H97 1.46, In22 2.96"}, "bader_charges_e": {"In22": 2.19, "In24": 2.23, "F91": -0.75, "H97": 0.29, "Br98": -0.21}, "gap_eV": {"r²SCAN+rVV10": 3.68, "HSE06-D3(BJ)": 4.59}, "dipole_e_Å": 0.15}, {"state": "the path's end", "is": "a minimum", "energy_eV": -1.15, "lengths_Å": {"Br98–In22": 2.57, "H97–F91": 1.01, "H97–Br98": 1.92, "F91–In22": 3.86, "F91–In24": 2.18}, "stiff_vibrations_per_cm": [2515], "bonded_neighbours_Å": {"In22": "F41 2.07, F42 2.08, F86 2.09, F88 2.12, F74 2.13, Br98 2.57", "In24": "F70 2.02, F86 2.04, F61 2.05, F84 2.09, F77 2.11, F91 2.18", "F91": "H97 1.01, In24 2.18", "H97": "F91 1.01", "Br98": "In22 2.57"}, "bader_charges_e": {"In22": 2.11, "In24": 2.24, "F91": -0.73, "H97": 0.67, "Br98": -0.51}, "gap_eV": {"r²SCAN+rVV10": 2.96, "HSE06-D3(BJ)": 3.85}, "dipole_e_Å": -0.08}, {"state": "the surface after the step", "is": "a minimum", "lengths_Å": {"Br98–In22": 2.69}, "bonded_neighbours_Å": {"In22": "F41 2.07, F42 2.08, F86 2.08, F88 2.10, F74 2.10, Br98 2.69", "In24": "F70 2.05, F61 2.08, F86 2.09, F84 2.10, F77 2.12, Br98 2.67", "Br98": "In24 2.67, In22 2.69"}, "bader_charges_e": {"In22": 2.13, "In24": 2.13, "Br98": -0.49}, "gap_eV": {"r²SCAN+rVV10": 3.27, "HSE06-D3(BJ)": 4.2}, "band_edges_from_the_vacuum_eV": {"r²SCAN+rVV10": {"highest_filled": -8.04, "lowest_empty": -4.77}, "HSE06-D3(BJ)": {"highest_filled": -8.64, "lowest_empty": -4.44}}, "dipole_e_Å": 0.03, "other_bonds_since_the_reactants": "In24–Br98 formed"}, {"state": "the leaving gas", "is": "a molecule of HF", "lengths_Å": {"H97–F91": 0.92}, "stiff_vibrations_per_cm": [4093], "bonded_neighbours_Å": {"F91": "H97 0.92", "H97": "F91 0.92"}, "bader_charges_e": {"F91": -0.72, "H97": 0.72}, "homo_lumo_gap_eV": {"r²SCAN+rVV10": 9.74, "HSE06-D3(BJ)": 10.74}}]}, "structures": {"about": "Positions in Å of the reacting groups and the atoms that hold them, with the vacuum along +z. The minima and saddles are r²SCAN+rVV10's. The slab is periodic in its plane, so two bonded atoms may be printed a cell apart.", "the path's start": "In22 2.01 -0.08 14.87; In23 -1.34 -2.48 14.98; In24 4.33 -2.54 14.89; F41 0.42 1.03 15.62; F42 1.43 0.70 13.04; F61 4.40 -3.39 13.00; F70 5.61 -4.04 15.49; F74 3.32 1.35 15.63; F77 2.73 -3.78 15.53; F84 6.15 -1.49 14.90; F86 3.47 -1.03 13.73; F88 0.53 -1.53 14.62; F91 3.13 -1.34 16.20; H97 1.25 -2.49 17.19; Br98 0.00 -2.02 17.69", "the saddle": "In22 1.96 -0.13 15.03; In23 -1.39 -2.52 14.86; In24 4.43 -2.57 14.84; F41 0.33 1.07 15.53; F42 1.45 0.60 13.12; F61 4.46 -3.42 12.96; F70 5.64 -4.09 15.49; F74 3.30 1.34 15.64; F77 2.72 -3.69 15.46; F84 6.28 -1.56 14.76; F86 3.32 -1.13 13.81; F88 0.46 -1.56 14.71; F91 3.63 -1.32 16.29; H97 2.52 -1.38 17.53; Br98 1.21 -0.80 17.81", "the path's end": "In22 1.79 -0.06 15.09; In23 -1.42 -2.54 14.85; In24 4.54 -2.71 14.89; F41 0.07 0.99 15.55; F42 1.51 0.59 13.14; F61 4.42 -3.39 12.96; F70 5.68 -4.29 15.45; F74 3.22 1.45 15.56; F77 2.74 -3.64 15.47; F84 6.36 -1.68 14.70; F86 3.47 -1.06 14.35; F88 0.38 -1.55 14.57; F91 4.57 -2.00 16.95; H97 3.68 -1.63 17.23; Br98 1.92 -0.92 17.51", "the deeper bound state": "In21 -1.06 2.55 14.97; In22 1.99 0.04 14.96; In24 4.41 -2.60 14.96; F41 0.30 1.08 15.60; F42 1.45 0.67 13.06; F61 4.44 -3.34 13.02; F70 5.64 -4.20 15.45; F74 3.15 1.68 15.54; F77 2.73 -3.76 15.46; F84 6.29 -1.66 14.85; F86 3.45 -1.03 13.92; F88 0.54 -1.46 14.76; F89 1.52 4.22 16.77; F91 -0.61 3.42 16.82; H97 0.45 3.82 16.87; Br98 3.35 -1.16 16.95"}, "run_times": ["search for a molecule's low forms with the learned potential OrbMol-v2, 2 runs (2 atoms): 9 to 16 s each on 8 vCPUs (AMD EPYC).", "search for the step's paths with the learned potential PET-MAD and D3(BJ) (98 atoms): 1,665 s on 16 vCPUs (Intel Xeon).", "r²SCAN+rVV10 relaxation, with the learned potential PET-MAD choosing the steps, 11 runs (96 to 98 atoms): 27 to 207 s each on 16 vCPUs (AMD EPYC, Intel Xeon).", "r²SCAN+rVV10 single point, with a search for lower electronic states, 14 runs (96 to 98 atoms): 36 to 133 s each on 16 vCPUs (AMD EPYC, AMD EPYC 9755, Intel Xeon, Intel Xeon 6975P-C).", "r²SCAN+rVV10 relaxation of a molecule in the DFT code, with the learned potential PET-MAD choosing the steps, 3 runs (2 atoms): 12 to 50 s each on 8 vCPUs (AMD EPYC, Intel Xeon).", "r²SCAN+rVV10 single point of a molecule in the DFT code, with a search for lower electronic states, 5 runs (2 atoms): 13 to 36 s each on 8 vCPUs (AMD EPYC, AMD EPYC 9755).", "r²SCAN+rVV10 search for saddles and their ends in the DFT code, with the learned potential PET-MAD choosing the steps (98 atoms): 681 s on 16 vCPUs (Intel Xeon).", "rev-vdW-DF2 single point of a molecule in the DFT code, with a search for lower electronic states, 4 runs (2 atoms): 14 to 19 s each on 8 vCPUs (AMD EPYC).", "RPBE single point of a molecule in the DFT code, with a search for lower electronic states, 4 runs (2 atoms): 8 to 9 s each on 8 vCPUs (AMD EPYC).", "HSE06-D3(BJ) single point of a molecule in the DFT code, with a search for lower electronic states, 4 runs (2 atoms): 13 to 21 s each on 8 vCPUs (AMD EPYC).", "ωB97M-V single point of a molecule in the DFT code, with a search for lower electronic states, 4 runs (2 atoms): 32 to 66 s each on 8 vCPUs (AMD EPYC).", "rev-vdW-DF2 single point, with a search for lower electronic states, 4 runs (96 to 98 atoms): 27 to 93 s each on 16 vCPUs (AMD EPYC, Intel Xeon).", "RPBE single point, with a search for lower electronic states, 4 runs (96 to 98 atoms): 19 to 40 s each on 16 vCPUs (AMD EPYC, Intel Xeon).", "HSE06-D3(BJ) single point, with a search for lower electronic states, 2 runs (96 atoms): 10 to 15 s each on one H200.", "ωB97M-V single point, with a search for lower electronic states, 2 runs (96 atoms): 17 to 20 s each on one H200.", "rev-vdW-DF2 single points on 4 structures in the DFT code, with a search for lower electronic states (98 atoms): 230 s on 16 vCPUs (AMD EPYC 9755).", "RPBE single points on 4 structures in the DFT code, with a search for lower electronic states (98 atoms): 137 s on 16 vCPUs (AMD EPYC 9755).", "HSE06-D3(BJ) single points on 4 structures in the DFT code, with a search for lower electronic states (98 atoms): 67 s on one H100.", "ωB97M-V single points on 4 structures in the DFT code, with a search for lower electronic states (98 atoms): 86 s on one H100.", "r²SCAN+rVV10 force constants by finite differences in the DFT code, 5 runs (96 to 98 atoms): 569 to 1,134 s each on 16 vCPUs (AMD EPYC, AMD EPYC 9755, Intel Xeon 6975P-C).", "r²SCAN+rVV10 force constants by finite differences in the DFT code, 2 runs (2 atoms): 31 to 41 s each on 8 vCPUs (AMD EPYC).", "search for bound states with the learned potential PET-MAD and D3(BJ) (98 atoms): 230 s on 16 vCPUs (Intel Xeon).", "HSE06-D3(BJ) single point, with a search for lower electronic states (98 atoms): 24 s on one H100.", "ωB97M-V single point, with a search for lower electronic states (98 atoms): 35 s on one H100.", "search for low forms with the learned potential PET-MAD and D3(BJ) (96 atoms): 1,145 s on 16 vCPUs (AMD EPYC).", "HSE06-D3(BJ) single point, with a search for lower electronic states (96 atoms): 346 s on 16 vCPUs (Intel Xeon).", "ωB97M-V single point, with a search for lower electronic states (96 atoms): 1,643 s on 16 vCPUs (Intel Xeon).", "r²SCAN+rVV10 relaxation of a molecule in the DFT code, with the learned potential OrbMol-v2 choosing the steps, 2 runs (2 atoms): 12 to 13 s each on 16 vCPUs (AMD EPYC)."]}